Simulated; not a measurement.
{"formula": "Zn3Sb2", "space_group": "P-42_1m", "property": "optical response and colour of a metal", "method": {"name": "r²SCAN", "program": "dft", "known_error": "In our tests on 21 metals, its reflectance near 633 nm missed the measured one by 4 percentage points in the median, but by 19 to 28 in copper, TiN and AuAl₂, and in an earlier test by 38 in VN."}, "notes": ["The spectrum is that of independent particles, without local fields or spin–orbit coupling. The free electrons' damping isn't calculated, but taken as 0.1 eV. The transitions between bands are smeared by 0.1 eV, and their lifetimes, which would smooth peaks and dips, are left out.", "A reflectance is a flat surface's at normal incidence, and the colour is that of its mirror reflection in daylight. They and ε are means over polarisations. The film is free-standing and has that mean ε, and the sunlight is AM1.5G. The sphere is far smaller than the wavelength, and a value for a range is a mean over photon energy."], "caution": "Some of these results are doubtful; see the notes after them.", "structure": {"cell": {"a": 7.021, "c": 4.727}, "sites": [["Zn", "2a", 0, 0, 0], ["Zn", "4e", 0.1341, 0.6341, 0.2406], ["Sb", "4e", 0.2604, 0.7604, 0.7292]], "relaxed_in": "r²SCAN", "starting_structure": "a calculated one from the Open Quantum Materials Database"}, "values": {"unscreened_plasma_energy_of_free_electrons_eV": null, "polarisation_of_plasmon_and_onset": "none, as they are those of the mean ε", "lowest_plasmon_eV": null, "interband_onset_eV": null, "reflectance_percent": {"450 nm": 54, "550 nm": 51, "633 nm": 49, "650 nm": 48}, "permittivity_at_633_nm": {"ε1": 22, "ε2": 17}, "interband_ε2": {"0.5 eV": 8.3, "0.75 eV": 7.2, "1 eV": 7.0, "1.25 eV": 7.1, "1.5 eV": 9.8, "2 eV": 18, "3 eV": 25, "5 eV": 8.6}, "colour_CIELAB": {"L*": 77, "a*": -2, "b*": -3, "C*": 3}, "sunlight_absorbed_by_an_opaque_piece_percent": 52, "daylight_through_a_10_nm_film_percent": 17, "width_of_hyperbolic_range_eV": 0.0, "absorption_of_a_small_sphere_in_water_um2_per_um3": {"400 to 700 nm": 6.8, "700 to 1350 nm": 1.7}, "mean_interband_ε2_from_800_to_2500_nm": 7.6}, "ground_state": {"method": "r²SCAN", "program": "dft", "energy_above_hull_meV_per_atom": 10, "magnetic_order": "none"}, "notes_on_the_results": {"notes": ["In this method it is a semimetal, whose few free carriers depend on how the Fermi level is smeared. Their plasma energy comes out about 0.8 eV (0.9 across c and 0.7 along c), which is too rough to count as a value, and the plasmon gets none either.", "Up to 8 eV, the mean ε₂ of the transitions between bands has a local peak of 27 at 2.6 eV. It is already over 1 at 0.3 eV, the lowest energy that is looked at, so no onset is given.", "At 633 nm, depending on the polarisation, it reflects 50% across c and 45% along c, a contrast of 6 points by the unrounded values.", "The absorption of a small sphere of it in water has no strong, clear peak between 0.5 and 5 eV, but rises to 51 μm² per μm³ by 5 eV. The sphere's plasmon needs ε₁ near −3.5 and a small ε₂.", "From 3.21 eV to 3.34 eV, ε₁ is negative for one polarisation and positive for another, and that is the widest of several such stretches. But to count as hyperbolic it has to be larger in size than ε₂ in both, and no such range is 0.05 eV wide. Within that stretch it comes nearest at 3.30 eV, where ε is −1.1 + 23i across c and 1.5 + 25i along c.", "The remaining notes are on the crystal's structure and ground state.", "Another structure of this formula, one from OQMD in space group C2/m, lies 6 meV per atom below the crystal."]}, "run_times": {"this_property": ["r²SCAN single point with independent-particle optics (10 atoms, 250 k-points, 133 bands, k·p interpolation between the k-points): 96 s on 4 vCPUs (AMD EPYC)."]}}